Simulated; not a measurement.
{"material": "Sb(0001) on NiSi₂(111) (fluorite structure)", "family": "metal films on silicides and a germanide", "design": {"metal": "Sb(0001)", "substrate": "NiSi2(111)"}, "interface": "Sb(0001) on NiSi₂(111) (fluorite structure)", "metal_structure": "α-arsenic", "model": "A clean film on a clean face, at 0 K. It is strained to a common cell with at least six of its atoms to a layer, and never to a smaller one or a multiple of that, even where the two lattices match, so it usually meets the face at many different sites. The work of adhesion is the work to part them, or twice the metal's surface energy if that is less. The contact angle follows from it by the Young–Dupré equation.", "method": "r²SCAN+rVV10 with PAW at 450 eV, in the DFT code. The learned potential PET-MAD searched for the face's reconstruction and the film's placing, and DFT relaxed the lowest that it found, with the ceramic's lower half held and the film's outer layers rigid. There is no dipole correction. Each material's crystal and surface energy, and an insulator's band edges, were calculated once beforehand, and aren't among this design's timed runs.", "check_against_measurements": {"summary": "No measurement of wetting was found for these crystals, so the values are unchecked. On insulating oxides and halides, the same method's changes were 0.73 J/m² off, against 0.84 for predicting none.", "properties": {}}, "work_of_adhesion_J_per_m2": 0.6, "work_to_part_J_per_m2": 0.64, "work_to_part_before_sides_relax_J_per_m2": 0.75, "work_to_part_by_PET_MAD_J_per_m2": 0.42, "given_back_as_sides_relax_J_per_m2": {"film": 0.06, "ceramic": 0.05}, "contact_angle_degrees": 0, "metal_surface_energy_J_per_m2": 0.3, "ceramic_surface_energy_mean_of_both_faces_J_per_m2": 1.33, "first_layer_above_highest_ceramic_atom_angstrom": 2.41, "first_layer_to_nearest_ceramic_atom": {"Sb–Si": {"least_angstrom": 2.7, "mean_angstrom": 2.83, "film_atoms": 7, "film_atoms_near_the_least": 7, "near_means_within_angstrom": 0.35}, "Sb–Ni": {"least_angstrom": 2.96, "mean_angstrom": 3.53, "film_atoms": 7, "film_atoms_near_the_least": 1, "near_means_within_angstrom": 0.35}}, "in_the_top_angstrom_of_a_cell_of_the_bare_face": "1 Si and 1 Ni", "area_angstrom2": 112.6, "film_principal_strains": [-0.004, -0.004], "angle_as_laid_between_film_shortest_in_plane_bond_and_face_shortest_repeat_degrees": 19.1, "k_mesh": [3, 3, 1], "crystals": ["NiSi₂ is indexed in Fm-3m, with a = 5.376 Å, as DFT relaxed it. It started from the Crystallography Open Database's entry 1537763, which PET-MAD relaxed first.", "Sb is indexed in R-3m, with a = 4.328 Å, c = 11.344 Å, as DFT relaxed it. It started from the Crystallography Open Database's entry 9009655, which PET-MAD relaxed first."], "structure_relaxed_by_PET_MAD": {"cell_angstrom": [[11.405, 0.0, 0.0], [5.702, 9.877, 0.0], [0.0, 0.0, 30.25]], "elements": ["Si", "Si", "Si", "Si", "Si", "Si", "Si", "Si", "Si", "Ni", "Ni", "Ni", "Ni", "Ni", "Ni", "Ni", "Ni", "Ni", "Si", "Si", "Si", "Si", "Si", "Si", "Si", "Si", "Si", "Si", "Si", "Si", "Si", "Si", "Si", "Si", "Si", "Si", "Ni", "Ni", "Ni", "Ni", "Ni", "Ni", "Ni", "Ni", "Ni", "Si", "Si", "Si", "Si", "Si", "Si", "Si", "Si", "Si", "Si", "Si", "Si", "Si", "Si", "Si", "Si", "Si", "Si", "Ni", "Ni", "Ni", "Ni", "Ni", "Ni", "Ni", "Ni", "Ni", "Si", "Si", "Si", "Si", "Si", "Si", "Si", "Si", "Si", "Sb", "Sb", "Sb", "Sb", "Sb", "Sb", "Sb", "Sb", "Sb", "Sb", "Sb", "Sb", "Sb", "Sb", "Sb", "Sb", "Sb", "Sb", "Sb", "Sb", "Sb", "Sb", "Sb", "Sb", "Sb", "Sb", "Sb", "Sb", "Sb", "Sb", "Sb", "Sb", "Sb", "Sb", "Sb", "Sb", "Sb", "Sb", "Sb", "Sb", "Sb", "Sb"], "positions_angstrom": [[3.792, 2.19, 5.5], [5.692, 5.482, 5.5], [7.593, 8.774, 5.5], [7.593, 2.19, 5.5], [9.494, 5.482, 5.5], [11.395, 8.774, 5.5], [11.395, 2.19, 5.5], [13.295, 5.482, 5.5], [15.196, 8.774, 5.5], [1.894, 1.094, 6.205], [3.795, 4.387, 6.205], [5.696, 7.679, 6.205], [5.696, 1.094, 6.205], [7.597, 4.387, 6.205], [9.497, 7.679, 6.205], [9.497, 1.094, 6.205], [11.398, 4.387, 6.205], [13.299, 7.679, 6.205], [17.101, 9.874, 6.907], [13.299, 3.289, 6.907], [15.2, 6.582, 6.907], [9.498, 9.874, 6.907], [5.696, 3.289, 6.907], [7.597, 6.582, 6.907], [13.299, 9.874, 6.907], [9.498, 3.289, 6.907], [11.399, 6.582, 6.907], [1.898, 1.096, 8.491], [3.799, 4.388, 8.491], [5.7, 7.68, 8.491], [5.7, 1.096, 8.491], [7.601, 4.388, 8.491], [9.501, 7.68, 8.491], [9.501, 1.096, 8.491], [11.402, 4.388, 8.491], [13.303, 7.68, 8.491], [0.0, 0.0, 9.264], [1.901, 3.292, 9.264], [3.802, 6.584, 9.264], [3.802, 0.0, 9.264], [5.702, 3.292, 9.264], [7.603, 6.584, 9.264], [7.603, 0.0, 9.264], [9.504, 3.292, 9.264], [11.405, 6.584, 9.264], [3.794, 2.192, 10.031], [5.698, 5.484, 10.041], [7.609, 8.771, 10.023], [7.596, 2.194, 10.026], [9.506, 5.48, 10.032], [11.406, 8.778, 10.042], [11.404, 2.193, 10.018], [13.306, 5.494, 10.018], [15.212, 8.785, 10.033], [17.18, 9.88, 11.629], [13.289, 3.35, 11.624], [15.226, 6.615, 11.645], [9.514, 9.889, 11.641], [5.679, 3.295, 11.645], [7.595, 6.531, 11.648], [13.337, 9.86, 11.643], [9.497, 3.238, 11.629], [11.372, 6.572, 11.639], [3.753, 2.207, 12.317], [5.671, 5.469, 12.341], [7.678, 8.726, 12.3], [7.558, 2.155, 12.302], [9.499, 5.414, 12.318], [11.416, 8.779, 12.334], [11.432, 2.195, 12.283], [13.294, 5.571, 12.289], [15.277, 8.827, 12.322], [1.884, 1.079, 13.17], [3.723, 4.389, 13.15], [5.749, 7.71, 13.137], [5.665, 1.097, 13.119], [7.614, 4.329, 13.164], [9.542, 7.627, 13.124], [9.531, 1.144, 13.176], [11.431, 4.366, 13.185], [13.342, 7.731, 13.126], [20.609, 2.675, 15.568], [13.206, 4.085, 15.51], [17.327, 5.519, 15.353], [25.425, 8.267, 15.68], [21.32, 6.967, 15.693], [18.09, 9.819, 15.572], [16.548, 1.308, 15.715], [19.683, 5.089, 17.179], [23.852, 6.38, 17.153], [16.486, 7.795, 17.194], [18.99, 0.853, 17.157], [20.491, 9.308, 17.137], [11.602, 2.233, 17.183], [15.716, 3.696, 17.15], [9.964, 0.346, 19.458], [14.037, 1.757, 19.458], [18.11, 3.168, 19.458], [14.852, 5.99, 19.458], [22.184, 4.579, 19.458], [18.925, 7.4, 19.458], [22.998, 8.812, 19.458], [20.554, 2.697, 20.968], [13.223, 4.108, 20.968], [17.296, 5.519, 20.968], [25.442, 8.341, 20.968], [21.369, 6.93, 20.968], [18.111, 9.752, 20.968], [16.481, 1.286, 20.968], [19.74, 5.049, 23.239], [23.813, 6.46, 23.239], [16.481, 7.871, 23.239], [18.925, 0.816, 23.239], [20.554, 9.282, 23.239], [11.594, 2.227, 23.239], [15.667, 3.638, 23.239], [9.964, 0.346, 24.75], [14.037, 1.757, 24.75], [18.11, 3.168, 24.75], [14.852, 5.99, 24.75], [22.184, 4.579, 24.75], [18.925, 7.4, 24.75], [22.998, 8.812, 24.75]]}, "structure_relaxed_by_DFT": {"cell_angstrom": [[11.405, 0.0, 0.0], [5.702, 9.877, 0.0], [0.0, 0.0, 30.25]], "elements": ["Si", "Si", "Si", "Si", "Si", "Si", "Si", "Si", "Si", "Ni", "Ni", "Ni", "Ni", "Ni", "Ni", "Ni", "Ni", "Ni", "Si", "Si", "Si", "Si", "Si", "Si", "Si", "Si", "Si", "Si", "Si", "Si", "Si", "Si", "Si", "Si", "Si", "Si", "Ni", "Ni", "Ni", "Ni", "Ni", "Ni", "Ni", "Ni", "Ni", "Si", "Si", "Si", "Si", "Si", "Si", "Si", "Si", "Si", "Si", "Si", "Si", "Si", "Si", "Si", "Si", "Si", "Si", "Ni", "Ni", "Ni", "Ni", "Ni", "Ni", "Ni", "Ni", "Ni", "Si", "Si", "Si", "Si", "Si", "Si", "Si", "Si", "Si", "Sb", "Sb", "Sb", "Sb", "Sb", "Sb", "Sb", "Sb", "Sb", "Sb", "Sb", "Sb", "Sb", "Sb", "Sb", "Sb", "Sb", "Sb", "Sb", "Sb", "Sb", "Sb", "Sb", "Sb", "Sb", "Sb", "Sb", "Sb", "Sb", "Sb", "Sb", "Sb", "Sb", "Sb", "Sb", "Sb", "Sb", "Sb", "Sb", "Sb", "Sb", "Sb"], "positions_angstrom": [[3.792, 2.19, 5.5], [5.692, 5.482, 5.5], [7.593, 8.774, 5.5], [7.593, 2.19, 5.5], [9.494, 5.482, 5.5], [11.395, 8.774, 5.5], [11.395, 2.19, 5.5], [13.295, 5.482, 5.5], [15.196, 8.774, 5.5], [1.894, 1.094, 6.205], [3.795, 4.387, 6.205], [5.696, 7.679, 6.205], [5.696, 1.094, 6.205], [7.597, 4.387, 6.205], [9.497, 7.679, 6.205], [9.497, 1.094, 6.205], [11.398, 4.387, 6.205], [13.299, 7.679, 6.205], [17.101, 9.874, 6.907], [13.299, 3.289, 6.907], [15.2, 6.582, 6.907], [9.498, 9.874, 6.907], [5.696, 3.289, 6.907], [7.597, 6.582, 6.907], [13.299, 9.874, 6.907], [9.498, 3.289, 6.907], [11.399, 6.582, 6.907], [1.898, 1.096, 8.491], [3.799, 4.388, 8.491], [5.7, 7.68, 8.491], [5.7, 1.096, 8.491], [7.601, 4.388, 8.491], [9.501, 7.68, 8.491], [9.501, 1.096, 8.491], [11.402, 4.388, 8.491], [13.303, 7.68, 8.491], [0.0, 0.0, 9.264], [1.901, 3.292, 9.264], [3.802, 6.584, 9.264], [3.802, 0.0, 9.264], [5.702, 3.292, 9.264], [7.603, 6.584, 9.264], [7.603, 0.0, 9.264], [9.504, 3.292, 9.264], [11.405, 6.584, 9.264], [3.794, 2.193, 10.05], [5.699, 5.484, 10.044], [7.61, 8.772, 10.047], [7.595, 2.19, 10.046], [9.504, 5.48, 10.046], [11.405, 8.779, 10.061], [11.405, 2.194, 10.039], [13.304, 5.496, 10.047], [15.21, 8.784, 10.051], [17.145, 9.88, 11.634], [13.284, 3.324, 11.634], [15.202, 6.594, 11.643], [9.507, 9.891, 11.64], [5.689, 3.282, 11.644], [7.595, 6.557, 11.64], [13.326, 9.852, 11.64], [9.494, 3.248, 11.633], [11.366, 6.571, 11.641], [3.774, 2.205, 12.318], [5.681, 5.472, 12.31], [7.647, 8.756, 12.314], [7.574, 2.152, 12.311], [9.481, 5.441, 12.31], [11.402, 8.778, 12.341], [11.412, 2.192, 12.301], [13.28, 5.533, 12.313], [15.245, 8.79, 12.322], [1.891, 1.101, 13.12], [3.748, 4.391, 13.111], [5.735, 7.698, 13.094], [5.681, 1.089, 13.09], [7.608, 4.329, 13.119], [9.516, 7.651, 13.085], [9.521, 1.107, 13.135], [11.389, 4.37, 13.147], [13.302, 7.701, 13.082], [20.626, 2.706, 15.536], [13.163, 4.074, 15.484], [17.321, 5.51, 15.257], [25.456, 8.318, 15.661], [21.339, 6.912, 15.675], [18.054, 9.831, 15.541], [16.504, 1.32, 15.714], [19.675, 5.061, 17.141], [23.857, 6.392, 17.115], [16.501, 7.787, 17.14], [18.983, 0.873, 17.124], [20.475, 9.291, 17.089], [11.592, 2.244, 17.172], [15.684, 3.729, 17.096], [9.966, 0.349, 19.428], [14.039, 1.76, 19.428], [18.112, 3.171, 19.428], [14.854, 5.993, 19.428], [22.186, 4.582, 19.428], [18.927, 7.404, 19.428], [23.0, 8.815, 19.428], [20.556, 2.701, 20.939], [13.225, 4.112, 20.939], [17.298, 5.523, 20.939], [25.444, 8.345, 20.939], [21.371, 6.934, 20.939], [18.112, 9.756, 20.939], [16.483, 1.29, 20.939], [19.742, 5.053, 23.21], [23.815, 6.464, 23.21], [16.483, 7.875, 23.21], [18.927, 0.82, 23.21], [20.556, 9.286, 23.21], [11.596, 2.231, 23.21], [15.669, 3.642, 23.21], [9.966, 0.349, 24.72], [14.039, 1.76, 24.72], [18.112, 3.171, 24.72], [14.854, 5.993, 24.72], [22.186, 4.582, 24.72], [18.927, 7.404, 24.72], [23.0, 8.815, 24.72]]}, "work_of_adhesion_is_capped": "The calculated work to part is larger than the metal's own work of cohesion, so the work of adhesion is the latter. The work to part is the interface's, and a margin of under about 0.1 J/m² doesn't settle which would break first.", "run_times": ["search of a film's placings with PET-MAD (123 atoms): 94 s on 16 vCPUs (AMD EPYC).", "r²SCAN+rVV10 relaxation of a slab, 5 runs (42 to 123 atoms): 34 to 271 s each on 16 vCPUs (AMD EPYC)."]}